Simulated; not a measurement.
{"formula": "WNi3Rh2", "space_group": "Cmmm", "property": "a calculation that gave no result", "of": {"calculation": "the spins' linear response", "settings": {"transition": "Curie", "functional": "r2SCAN"}}, "method": {"name": "the spins' linear response, for the crystal as relaxed in r²SCAN", "program": "dft"}, "caution": "The crystal's structure or ground state is in some doubt; see the notes after the results.", "structure": {"cell": {"a": 3.679, "b": 11, "c": 3.692}, "sites": [["W", "2a", 0, 0, 0], ["Ni", "2c", 0.5, 0, 0.5], ["Ni", "4j", 0, 0.1654, 0.5], ["Rh", "4i", 0, 0.3398, 0]], "relaxed_in": "r²SCAN", "starting_structure": "a calculated one from the Alexandria database"}, "ground_state": {"method": "r²SCAN", "program": "dft", "energy_above_hull_meV_per_atom": 82, "magnetic_order": "ferromagnetic", "kind_of_order_is_decided_in_this_method": false}, "notes_on_the_results": {"notes": ["The calculation in r²SCAN gave no ordering temperature. In this calculation the moments die, so there is nothing to couple.", "The remaining notes are on the crystal's structure and ground state.", "The magnetic order is undecided, since the lowest states are too close to rank with confidence. DFT often gives a metal weak moments that the real one lacks, so this one's may not be real."]}, "run_times": {"this_calculation": ["r²SCAN single point (6 atoms, 200 k-points, spin-polarised, light settings): 10 s on 4 vCPUs (Intel Xeon)."]}}